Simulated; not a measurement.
{"material": "MoS₂ on GaSe", "family": "stacked monolayers of unlike semiconductors", "design": {"first": "GaSe", "second": "MoS2"}, "what": "The band offsets of one monolayer on another. The barrier for an electron is the second sheet's conduction edge less the first's, and for a hole the first's valence edge less the second's. Where a sheet's two faces are of different elements, the one named last faces the other sheet. A polar sheet's free structure may be given either way up. No sheet's stability was tested. Structures are Cartesian, in Å.", "method": "Each free sheet is relaxed in r²SCAN+rVV10 within its structure type, after a rough relaxation in PBEsol. Its band edges against the vacuum are HSE06's, with r²SCAN's shift by spin–orbit coupling. A slightly strained common cell, relaxed in r²SCAN+rVV10, adds the dipole that joining makes. It stands for a twisted or incommensurate stack, on which the spacing and binding depend. The sheets' mixing of states and screening of each other are left out, as are excitons, and an alloy is one ordered cell. All is in VASP, without spin polarisation.", "check_against_measurements": {"summary": "No barrier for electrons was scored against a measurement in this family. Five between dichalcogenides of Mo, W or Pt were missed by 0.07 eV on average (Baranowski 2017, Li 2021, Catanzaro 2023, Zhao 2024, Zhang 2025). The one that was found for another sheet, from MoS₂ into BN, is converted from two measurements for holes that disagree (Xing 2020, Huberich 2026), and the calculation is 1.3 eV under their mean. The barrier for holes failed its check, mostly through doubtful measurements that it missed by up to 2.8 eV, as from WSe₂ into SnS₂ (Zribi 2019). It was 0.4 to 0.5 eV too small into BN from three dichalcogenides (Ulstrup 2019, Sushko 2020, Magorrian 2022), and 0.4 too large from MoSe₂ into PbI₂ (Xiao 2020). From WS₂ into GaS it is 0.97 eV, against 0.58 for stoichiometric GaS and 0.92 for a sulphur-poor film (Lu 2021). The least change below is a guess from those misses. No binding energy was checked.", "properties": {"barrier for electrons": {"bar": "unchecked", "least_change_taken_as_resolved": "0.6 eV"}}, "failed": {"barrier for holes": "an error in a change of 1.12 eV, against a bar of 0.35 and 1.07 for predicting no change, mostly through three doubtful measurements among nine"}}, "caution": "Some of these results are doubtful; see the notes after them.", "first": {"name": "GaSe", "formula": "GaSe", "structure_type": "like GaSe, with pairs of bonded cations", "edges_against_the_facing_vacuum_eV": {"r2SCAN": {"valence": -6.069, "conduction": -3.491}, "HSE06": {"valence": -6.356, "conduction": -3.353}, "HSE06_with_spin_orbit_shift": {"valence": -6.333, "conduction": -3.35}}, "edges_in_this_cell's_zone": ["0.28 Å⁻¹ from Γ", "Γ"], "gap_eV": 2.983, "least_direct_gap_eV": 3.05, "vacuum_rise_from_far_to_facing_side_eV": 0.0, "before_relaxing": {"symbols": ["Se", "Ga", "Ga", "Se"], "cell": [[3.7268, 0.0, 0.0], [-1.8634, 3.227503, 0.0], [0.0, 0.0, 18.655148]], "positions": [[0.0, 2.151669, 7.0], [0.0, 0.0, 8.107574], [0.0, 0.0, 10.547574], [0.0, 2.151669, 11.655148]]}, "relaxed": {"symbols": ["Se", "Ga", "Ga", "Se"], "cell": [[3.751026, 0.0, 0.0], [-1.875513, 3.248484, 0.0], [0.0, 0.0, 18.760122]], "positions": [[-0.0, 2.165656, 7.0], [-0.0, 0.0, 8.164081], [-0.0, 0.0, 10.596041], [-0.0, 2.165656, 11.760122]]}}, "second": {"name": "MoS2", "formula": "MoS2", "structure_type": "trigonal prisms, like MoS₂", "edges_against_the_facing_vacuum_eV": {"r2SCAN": {"valence": -6.111, "conduction": -4.344}, "HSE06": {"valence": -6.361, "conduction": -4.207}, "HSE06_with_spin_orbit_shift": {"valence": -6.286, "conduction": -4.212}}, "edges_in_this_cell's_zone": ["K", "K"], "gap_eV": 2.074, "least_direct_gap_eV": 2.074, "vacuum_rise_from_far_to_facing_side_eV": 0.0, "before_relaxing": {"symbols": ["S", "Mo", "S"], "cell": [[3.1571, 0.0, 0.0], [-1.57855, 2.734129, 0.0], [0.0, 0.0, 17.153204]], "positions": [[-0.0, 1.822753, 7.0], [0.0, 0.0, 8.576602], [-0.0, 1.822753, 10.153204]]}, "relaxed": {"symbols": ["S", "Mo", "S"], "cell": [[3.174149, 0.0, 0.0], [-1.587075, 2.748894, 0.0], [0.0, 0.0, 17.111484]], "positions": [[-0.0, 1.832596, 7.0], [-0.0, 0.0, 8.555742], [-0.0, 1.832596, 10.111484]]}}, "alignment": "type I, with both carriers lowest in MoS₂", "barriers_from_first_into_second_eV": {"electron": -0.788, "hole": -0.121}, "stack": {"principal_strains": [[-0.0114, -0.0114], [0.0118, 0.0118]], "spacing_A": 3.506, "rigid_binding_meV_per_A2": 14.73, "rise_of_second_sheet_by_the_dipole_eV": 0.074, "before_relaxing": {"symbols": ["Se", "Ga", "Ga", "Se", "Se", "Ga", "Ga", "Se", "Se", "Ga", "Ga", "Se", "S", "Mo", "S", "S", "Mo", "S", "S", "Mo", "S", "S", "Mo", "S"], "cell": [[6.423064, 0.0, 0.0], [-3.211532, 5.562536, 0.0], [0.0, 0.0, 25.210606]], "positions": [[2.141021, 3.708357, 7.0], [-0.0, 3.708357, 8.164081], [-0.0, 3.708357, 10.596041], [2.141021, 3.708357, 11.760122], [2.141021, 0.0, 7.0], [0.0, 0.0, 8.164081], [0.0, 0.0, 10.596041], [2.141021, 0.0, 11.760122], [-1.070511, 1.854179, 7.0], [3.211532, 1.854179, 8.164081], [3.211532, 1.854179, 10.596041], [-1.070511, 1.854179, 11.760122], [0.31, 2.024178, 18.210606], [-1.295766, 2.951268, 16.654864], [0.31, 2.024178, 15.099122], [3.521532, 2.024178, 18.210606], [1.915766, 2.951268, 16.654864], [3.521532, 2.024178, 15.099122], [-1.295766, 4.805446, 18.210606], [0.31, 0.17, 16.654864], [-1.295766, 4.805446, 15.099122], [1.915766, 4.805446, 18.210606], [3.521532, 0.17, 16.654864], [1.915766, 4.805446, 15.099122]]}, "relaxed": {"symbols": ["Se", "Ga", "Ga", "Se", "Se", "Ga", "Ga", "Se", "Se", "Ga", "Ga", "Se", "S", "Mo", "S", "S", "Mo", "S", "S", "Mo", "S", "S", "Mo", "S"], "cell": [[6.423064, 0.0, 0.0], [-3.211532, 5.562536, 0.0], [0.0, 0.0, 25.375435]], "positions": [[2.14092, 3.708714, 7.000158], [-3.6e-05, 3.708355, 8.178834], [0.0002, 3.707959, 10.601044], [2.142168, 3.704689, 11.781327], [2.141009, 5.8e-05, 7.000362], [-0.000161, 5.7e-05, 8.178862], [-0.000391, 0.000287, 10.601179], [2.142802, 0.004256, 11.777879], [5.353022, 1.854439, 7.0], [3.211821, 1.854394, 8.179085], [3.211916, 1.854634, 10.598426], [5.350189, 1.85425, 11.782939], [0.310139, 2.024461, 18.374641], [-1.295715, 2.949469, 16.830491], [0.313414, 2.024421, 15.284688], [3.521061, 2.02439, 18.374332], [1.916135, 2.952066, 16.829906], [3.520234, 2.023541, 15.282285], [-1.29614, 4.805191, 18.375435], [0.310156, 0.170204, 16.830848], [-1.296741, 4.800519, 15.29068], [1.915409, 4.806106, 18.3749], [3.520641, 0.170143, 16.83063], [1.914798, 4.808574, 15.287294]]}}, "notes_on_the_results": {"warnings": ["One barrier is too near zero for this method to settle the type of alignment."]}, "run_times": ["r²SCAN+rVV10 relaxation of a free sheet in VASP, on 9×9 k-points (4 atoms): 320 s on 16 vCPUs (AMD EPYC).", "r²SCAN and HSE06 bands of a free sheet in VASP, on 12×12 k-points (4 atoms): 232 s on 16 vCPUs (AMD EPYC).", "r²SCAN bands of a free sheet with spin–orbit coupling in VASP, on 24×24 k-points (4 atoms): 278 s on 16 vCPUs (AMD EPYC).", "r²SCAN+rVV10 relaxation of a free sheet in VASP, on 10×10 k-points (3 atoms): 214 s on 16 vCPUs (AMD EPYC).", "r²SCAN and HSE06 bands of a free sheet in VASP, on 18×18 k-points (3 atoms): 207 s on 16 vCPUs (AMD EPYC).", "r²SCAN bands of a free sheet with spin–orbit coupling in VASP, on 36×36 k-points (3 atoms): 238 s on 16 vCPUs (AMD EPYC).", "r²SCAN+rVV10 search for the stack's spacing in VASP, on 4×4 k-points (24 atoms): 503 s on 16 vCPUs (AMD EPYC).", "r²SCAN+rVV10 relaxation of the stack in VASP, on 4×4 k-points (24 atoms): 508 s on 16 vCPUs (AMD EPYC).", "r²SCAN+rVV10 energy and dipole of the stack in VASP, on 4×4 k-points (24 atoms): 226 s on 16 vCPUs (AMD EPYC).", "r²SCAN+rVV10 energy and dipole of the stack's lower sheet in VASP, on 4×4 k-points (12 atoms): 170 s on 16 vCPUs (AMD EPYC).", "r²SCAN+rVV10 energy and dipole of the stack's upper sheet in VASP, on 4×4 k-points (12 atoms): 149 s on 16 vCPUs (AMD EPYC)."]}